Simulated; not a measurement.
{"formula": "PbTe", "space_group": "Fm-3m", "property": "the gap in a hybrid whose share of exact exchange follows the crystal's screening", "method": {"name": "a dielectric-dependent hybrid, starting from the crystal as relaxed in r²SCAN+rVV10", "program": "dft", "run_in": "DD-r²SCANH", "by_quantity": ["band gap: DD-r²SCANH; without spin–orbit coupling, which may invert its bands"], "in_general": "DD-r²SCANH is r²SCAN with a share 1/ε∞ of exact exchange at every range. Elements beyond Ni bring spin–orbit coupling, except beside some lanthanides. Zero-point motion, narrowing wide gaps by up to 1 eV, is omitted. Allowing for both, over 39 solids (Riemelmoser et al., 2026, Nat. Commun. 17, 8323) its mean error was 0.1 eV for gaps under 4.5 eV and 0.4 above. HSE06 rivals it only below 2 eV. The DFT code gives the permittivity and the levels, and our own scripts find the band edges among them.", "caveats": ["This hybrid has no fitted number, but its authors chose r²SCAN as its base by agreement with measured band gaps, and this crystal may have been among those compared."]}, "notes": ["That share is the inverse of the electronic permittivity, which by perturbation theory in r²SCAN is 23.5."], "caution": "Some of these results are doubtful; see the notes after them.", "values": {"band_gap_by_DD-r²SCANH_in_eV": null, "excess_of_the_least_direct_gap_over_the_band_gap_by_DD-r²SCANH_in_eV": null, "electronic_permittivity_by_r²SCAN": 23.45}, "structure": {"cell": {"a": 6.492}, "sites": [["Pb", "4a", 0, 0, 0], ["Te", "4b", 0.5, 0.5, 0.5]], "relaxed_in": "r²SCAN+rVV10", "starting_structure": "a measured one from the Crystallography Open Database"}, "notes_on_the_results": {"notes": ["The DFT code calculated the crystal as relaxed in r²SCAN+rVV10, with no atom moved, in the dielectric-dependent hybrid DD-r²SCANH, which here is r²SCAN with 4.3% exact exchange at every range.", "Band gap in DD-r²SCANH, without spin–orbit coupling: 1.19 eV, direct, at L.", "The gap with the coupling isn't given. The coupling leaves r²SCAN with a gap of only 0.10 eV, so this calculation can't rule out that it inverts the bands, which this hybrid would misjudge."]}, "run_times": {"this_calculation": ["r²SCAN DFPT permittivity and Born charges with their ground state (2 atoms, 7×7×7 k-mesh, 12×12×12 non-uniform k-mesh for the field's response in a reduced basis): 47 s on 4 vCPUs (Intel Xeon).", "r²SCAN-based global hybrid single point with band energies (2 atoms, 6×6×6 k-mesh, bands at 1 k-point): 7 s on 16 vCPUs (Intel Xeon).", "r²SCAN+SOC single point with band energies (2 atoms, 5×5×5 k-mesh, with a search for the band edges over many further k-points): 11 s on 4 vCPUs (Intel Xeon).", "Together these used 5.7 vCPU-minutes."]}}